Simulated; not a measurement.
{"formula": "Tl2CeU3O12", "space_group": "R-3m", "property": "effective masses", "method": {"name": "r²SCAN without spin–orbit coupling or phonons, as the bare bands' conductivity masses, averaged over each edge's carriers at 300 K", "program": "The DFT code and BoltzTraP2 26.3.1"}, "notes": ["A carrier's mass is the harmonic mean over directions.", "The distance to the next band is the least at one k-point, among the states within 0.1 eV of the edge.", "A density-of-states mass gives the effective density of states at 300 K, and can lie under the conductivity mass where a band isn't parabolic.", "Values are capped at 50 mₑ. A heavier mass is only rough, and the interpolation's noise can make it far too light.", "In reality an actinide's 5f bands are much changed by spin–orbit coupling and by correlation, which are left out, so the figures for any edge that is made of them are only a rough guide.", "Coordinates of k are in the reciprocal axes of the conventional cell.", "The remaining notes are on the crystal's structure and ground state.", "Where empty 5f levels set the gap, that in r²SCAN can be far narrower than a hybrid functional's, and we haven't tested it against measurement.", "With spin–orbit coupling a gap in r²SCAN is usually too narrow, so it needn't be nearer the real one than the gap without."], "caution": "Some of these results are doubtful; see the notes after them.", "structure": {"cell": {"a": 8.041, "c": 19.401}, "sites": [["Tl", "6c", 0, 0, 0.3173], ["Ce", "3a", 0, 0, 0], ["U", "9d", 0.5, 0, 0.5], ["O", "18h", 0.1188, 0.8812, 0.1894], ["O", "18h", 0.1325, 0.8675, 0.9337]], "relaxed_in": "r²SCAN", "starting_structure": "a calculated one from the Alexandria database"}, "values": {"electron_mass_mₑ": "over 50", "electron_masses_by_direction_mₑ": {"in the ab plane": "over 50", "along c": "over 50"}, "electron_density_of_states_mass_mₑ": 32, "effective_density_of_conduction_states_at_300_K_per_cm3": 4.5e+21, "conduction_bottom_at": "zone-boundary point k = (0.5, 0, 0.5)", "distance_to_the_next_conduction_band_eV": 0.15, "hole_mass_mₑ": 3.4, "hole_masses_by_direction_mₑ": {"in the ab plane": 2.7, "along c": 6.3}, "hole_density_of_states_mass_mₑ": 8.2, "effective_density_of_valence_states_at_300_K_per_cm3": 5.9e+20, "valence_top_at": "zone-boundary point k = (0.5, 0, 0.5)", "distance_to_the_next_valence_band_eV": 0.0}, "ground_state": {"method": "r²SCAN", "program": "dft", "energy_above_hull_meV_per_atom": 72, "magnetic_order": "none"}, "notes_on_the_results": {"notes": ["Electrons, whose edge lies at the zone-boundary point k = (0.5, 0, 0.5): 1000 mₑ in the ab plane and 340 along c, with a harmonic mean of 610. Their density-of-states mass, with all bands and valleys, is 31.7 mₑ. At the edge's own wavevector, the next band lies 0.18 eV higher. Among the states within 0.1 eV of the edge, that vertical distance falls to about 0.15 eV.", "With spin–orbit coupling the conduction bottom is at Γ, so the electrons' masses may differ from these.", "The conduction band may be cerium's 4f, which r²SCAN misplaces."], "on_the_method": {"known_error": "We have no test on bands as narrow as its electrons' and holes', whose masses depend strongly on the functional, and whose real carriers often hop as small polarons."}}, "run_times": {"this_property": ["r²SCAN single point with band energies, 2 runs (18 atoms, 3×3×3 k-mesh): 6 s (bands at 1 k-point) and 9 s (bands at 26 k-points) on 4 vCPUs (AMD EPYC).", "r²SCAN single point with band energies, 3 runs (18 atoms, 3×3×3 k-mesh): from 16 s (bands at 139 k-points) to 43 s (bands at 320 k-points) on 16 vCPUs (Intel Xeon), summing to 99 s.", "BoltzTraP2, band interpolation and Boltzmann transport (18 atoms, 18 bands, 129 irreducible k-points): 9 s on 4 vCPUs (AMD EPYC).", "Together these used 28 vCPU-minutes."]}}